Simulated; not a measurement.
{"formula": "Ag2AuGa", "space_group": "P4/mmm", "property": "orbital make-up of the electronic states", "method": {"name": "r²SCAN, with Löwdin's projections of the states", "program": "our DFT code", "known_error": "In our tests on 61 crystals, our DFT code and VASP agreed within 0.05 eV on a centre and 1 point on a share nine times in ten, but another choice of orbitals often changes a share by 10 to 60% of itself, and typically moves a centre by 0.1 eV, or by 0.3 for an early metal's d and 0.7 for a metal's p."}, "notes": ["Our DFT code projects the states on free atoms' orbitals, made orthogonal by Löwdin's method, and our own script averages over energy, so counts and shares are approximate.", "A shell's centre is the mean energy of the middle 80% of its filled states, over all its element's atoms, and its marks are the means around their 10% and 90% points. Its count includes its share of the bonds, so a formally empty shell has one too.", "Energies are from the Fermi level, and states are counted down to −12 eV, or −17 for Ga 4s and Ga 4p. A shell may have gaps between its marks, so its centre is a mean and needn't be a level. Weight in a distant band can pull a mark far out, and the centre too.", "Densities of states are of both spins, and are converged to about 5%, except beside narrow peaks and in dips. Those at the Fermi level are averaged over about 0.1 eV, so beside a steep edge they take in its tail.", "The rest of the states lies in shells that aren't named, such as most elements' outer s, or in no orbital, as between the atoms. Most metals' empty p shells aren't projected on, so their neighbours' counts and shares take in part of that weight.", "These states are calculated without spin–orbit coupling, which would split Au 5d."], "structure": {"cell": {"a": 3.975, "c": 4.302}, "sites": [["Ag", "2e", 0, 0.5, 0.5], ["Au", "1a", 0, 0, 0], ["Ga", "1c", 0.5, 0.5, 0]], "relaxed_in": "r²SCAN", "starting_structure": "a calculated one from the Alexandria database"}, "values": {"filled_shells": {"Ag 4d": {"electrons_per_atom": 9.8, "centre_eV": -5.06, "lower_mark_eV": -6.5, "upper_mark_eV": -3.6}, "Au 5d": {"electrons_per_atom": 9.7, "centre_eV": -4.85, "lower_mark_eV": -6.4, "upper_mark_eV": -3.3}, "Ga 4s": {"electrons_per_atom": 1.5, "centre_eV": -6.44, "lower_mark_eV": -9.1, "upper_mark_eV": -1.4}, "Ga 4p": {"electrons_per_atom": 2.5, "centre_eV": -3.76, "lower_mark_eV": -7.0, "upper_mark_eV": -0.5}}, "states_at_the_fermi_level_per_eV_per_atom": 0.3, "mean_states_per_eV_per_atom_in_ranges_from_the_fermi_level": {"−1.5 to 0 eV": 0.31, "−0.3 to 0 eV": 0.29, "0 to 0.3 eV": 0.3, "0 to 1.5 eV": 0.29}, "shares_at_the_fermi_level_percent": {"Ga 4p": 44, "Ga 4s": 11, "Ag 4d": 10, "Au 5d": 8, "the rest": 28}, "states_at_the_fermi_level_per_eV_per_atom_of_its_element": {"Ag 4d": 0.058, "Au 5d": 0.094, "Ga 4s": 0.13, "Ga 4p": 0.53}}, "ground_state": {"method": "r²SCAN", "program": "our DFT code", "energy_above_hull_meV_per_atom": 73, "magnetic_order": "none"}, "notes_on_the_results": {"notes": ["Within 1.5 eV of the Fermi level the density of states, per eV and atom and averaged over about 0.1 eV, is highest (0.35) at −0.95 eV. Within 1.5 eV of the Fermi level it is lowest (0.22) at the lower end of that range."]}, "run_times": {"this_property": ["Our DFT code, r²SCAN single point with density of states (4 atoms, 648 k-points, 4,335-point k-mesh for the density of states): 23 s on 4 vCPUs (Intel Xeon)."]}}